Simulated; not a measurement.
{"formula": "MgNi4O8", "space_group": "R-3m", "property": "magnetic ordering temperature, exchange couplings and magnons", "method": {"name": "r²SCAN+U (U = 2.4 eV on Ni) fit to collinear orders' energies, with a classical Monte Carlo", "program": "The DFT code and UppASD 6.0.2", "known_error": "On oxides and fluorides with a U it was mostly too low, and came within a quarter of the measured ordering temperature for 7 of 9 in our first test but only 1 of 11 in a second, where it gave 0.1 to 2 times the measured one, and it was far too high for a ferromagnetic iodide."}, "notes": ["The couplings are from the energies of collinear orders, with the relaxed crystal held. 6 runs were made, in cells of up to 26 atoms. The k-meshes have 32 to 36 points.", "They are fitted to E = −Σ J e·e over pairs of unit vectors, so a positive J favours parallel spins. There are 3 couplings, out to 8.1 Å, which take in those of longer bonds. They have as many terms as there are energies, so nothing tests the fit.", "The magnons are from linear spin-wave theory without anisotropy.", "The Curie–Weiss temperature is much rougher than an ordering temperature, and can have the wrong sign where couplings compete.", "A coupling's neighbours are the number of such pairs that an atom of its first site has, on average.", "With the same couplings, quantum spins S would have mean-field and Curie–Weiss temperatures (S + 1)/S times as large as these classical ones.", "With a U the couplings and magnons may still be too strong. Classical spins order too low, which can hide that in the temperature.", "An element's sites are numbered as they come in the structure.", "The remaining notes are on the crystal's structure and ground state.", "In our tests on oxides of divalent Mn or Ni, the gap in r²SCAN with a U was mostly too narrow, by up to 1.8 eV.", "r²SCAN+U can choose the wrong magnetic order, or give one to a crystal that really has none."], "values": {"neel_temperature_K": 9.4, "mean_field_temperature_K": 14, "curie_weiss_temperature_K": -19, "model_keeps_the_order": true, "magnon_bandwidth_meV": 4.3, "fastest_magnon_speed_km_per_s": 3.1, "slowest_magnon_speed_km_per_s": 1.1, "mean_spins_with_what_they_induce_μB": {"Ni1": 2.0}, "chief_couplings": [{"pair": "Ni1–Ni1", "distance_Å": 5.66, "neighbours": 6, "spins": "parallel", "J_meV": -0.1}, {"pair": "Ni1–Ni1", "distance_Å": 5.82, "neighbours": 6, "spins": "opposed", "J_meV": -0.72}, {"pair": "Ni1–Ni1", "distance_Å": 8.12, "neighbours": 6, "spins": "opposed", "J_meV": 0.0}]}, "structure": {"cell": {"a": 5.657, "c": 14.46}, "sites": [["Mg", "3a", 0, 0, 0], ["Ni", "3b", 0, 0, 0.5], ["Ni", "9e", 0.5, 0, 0], ["O", "6c", 0, 0, 0.2679], ["O", "18h", 0.1535, 0.8465, 0.5972]], "relaxed_in": "r²SCAN+U (U = 2.4 eV on Ni)", "starting_structure": "a calculated one from the Materials Project"}, "ground_state": {"method": "r²SCAN+U", "program": "dft", "energy_above_hull_meV_per_atom": 57, "magnetic_order": "antiferromagnetic"}, "notes_on_the_results": {"notes": ["All of one atom's couplings add up to: Ni1 +3.67 meV. In such a sum each counts as positive where it favours this order. In the model, parallel spins lie 4.3 meV per spin above this order, with the structure held.", "In the model this order is stable against every small turn, so no spiral, canting or other order lies lower."]}, "run_times": {"this_property": ["r²SCAN+U single point, 6 runs (26 atoms, spin-polarised): from 11 s to 27 s (both of those: 32 k-points) on 4 vCPUs (AMD EPYC), summing to 1.8 min.", "UppASD, classical Heisenberg Monte Carlo temperature scan with the model's ground state and spin waves (2 spins and 18 couplings per cell, supercells of some thousands of spins): 15 s on 16 vCPUs (Intel Xeon).", "Together these used 11 vCPU-minutes."]}}